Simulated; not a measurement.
{"formula": "MnRh5Ir2", "space_group": "I4/mmm", "property": "magnetic ground state among collinear orders", "method": {"name": "r²SCAN", "program": "dft", "known_error": "On metals of V to Ni other than oxides and halides in our tests, it told rightly whether a magnet has a net moment or is an antiferromagnet in 82 of 96, made strong magnets' net moments 14% too large on average, and gave moments to 13 of 22 that have no magnetic order. Its competing phases and elements may have used any of our builds. Put on one zero, their energies agreed within 0.13 meV per atom in nine of ten, but about one magnetic run in fifty ended in another state."}, "notes": ["The moments are spins alone, and a site's is that within a sphere whose radius is about 0.4 of its atom's shortest bond.", "A label such as Rh1 counts that element's sites, in the structure's order.", "The values with spin–orbit coupling rest on a further run, with no atom moved and the spins started along c. All the others leave it out.", "The polarisation is averaged over about 0.1 eV.", "Moments that are too large can reverse the polarisation's sign, as they do in iron.", "In our tests r²SCAN made most magnetic metals' net moments too large, a few by over half. A weak moment can be several times too large, and even a large one may not be real."], "caution": "Some of these results are doubtful; see the notes after them.", "structure": {"cell": {"a": 3.804, "c": 15.339}, "sites": [["Mn", "2a", 0, 0, 0], ["Rh", "2b", 0, 0, 0.5], ["Rh", "8g", 0, 0.5, 0.1266], ["Ir", "4e", 0, 0, 0.2508]], "relaxed_in": "r²SCAN", "starting_structure": "a calculated one from the Alexandria database"}, "values": {"magnetic_order": "ferromagnetic", "kind_of_order_is_decided_in_this_method": true, "net_moment_μB_per_formula_unit": 3.09, "magnetisation_T": 0.32, "site_moments_μB": {"Mn": 3.75, "Rh1": -0.06, "Rh2": -0.05, "Ir": -0.19}, "spin_polarisation_at_fermi_level_percent": 17, "with_spin_orbit": {"sizes_of_spin_moments_μB": {"Mn": 3.75, "Ir": 0.19}, "net_spin_moment_μB_per_formula_unit": 3.08}, "without_it_on_the_same_k_points": {"sizes_of_spin_moments_μB": {"Mn": 3.75, "Ir": 0.2}, "net_spin_moment_μB_per_formula_unit": 3.05}, "list_of_orders": [{"order": "parallel spins", "energy_meV_per_magnetic_atom": 0}, {"order": "spins opposed in none of the Mn–Mn pairs at 3.80 Å and half at 8.13 Å", "energy_meV_per_magnetic_atom": 17.5}, {"order": "spins opposed in none of the Mn–Mn pairs at 3.80 Å and all at 8.13 Å", "energy_meV_per_magnetic_atom": 48}, {"order": "spins opposed in all of the Mn–Mn pairs at 3.80 Å and half at 8.13 Å", "energy_meV_per_magnetic_atom": 59}]}, "ground_state": {"method": "r²SCAN", "program": "dft", "energy_above_hull_meV_per_atom": 14}, "notes_on_the_results": {"notes": ["By their coarse meshes of k-points, the list's energies can be several meV off.", "This is the lowest state found from five collinear starts. The list's distances and energies, per Mn, are from rougher runs with fewer k-points, on the structure relaxed from parallel spins. With the two compared states relaxed and with the full k-points, the best other state of short period (spins opposed in none of the pairs at 3.80 Å and all at 8.13 Å) lies 46 meV per Mn higher. An order that turns over less often, as with two layers up and two down, or unevenly, as with one spin in four, lies closer to parallel spins, at +19.0 meV per Mn with the full k-points, but isn't counted as the best other state. The list leaves out further states, from +87 up."]}}